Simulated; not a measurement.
{"formula": "Ni3Rh3Ir2", "space_group": "C2/m", "property": "Mössbauer parameters", "of": {"nucleus": "193Ir"}, "method": {"name": "r²SCAN", "program": "dft", "known_error": "These runs use the DFT code's usual PAW data, as the ground state did."}, "notes": ["The hyperfine field rests on the calculated magnetic order, leaves out its orbital and dipolar parts, which can be as large, and isn't given as a value. It has hardly been tested at this nucleus, and may be several times off.", "Spin–orbit coupling is left out, which can move the gradients at and beside Ir. In our tests it moved some heavy elements' by next to nothing, and Bi's in Bi₂Se₃ by over half.", "The gradients are those of the magnetic state, whose order, uneven filling of the orbitals or slight distortion can give a site a gradient or an asymmetry that the structure's symmetry forbids.", "Where the asymmetry is near 1, the signs and Vzz's axis say little.", "The remaining notes are on the crystal's structure and ground state.", "r²SCAN can give a metal moments that are too large, or that the real one lacks, and can choose the wrong order."], "structure": {"cell": {"a": 5.245, "b": 10.442, "c": 4.558, "beta": 124.64}, "sites": [["Ni", "2a", 0, 0, 0], ["Ni", "4h", 0, 0.3787, 0.5], ["Rh", "2b", 0, 0.5, 0], ["Rh", "4h", 0, 0.1268, 0.5], ["Ir", "4g", 0, 0.2462, 0]], "relaxed_in": "r²SCAN", "starting_structure": "a calculated one from the Alexandria database"}, "values": {"sites": {"Ir": {"isomer_shift_mm_per_s": 0.8, "quadrupole_splitting_mm_per_s": 0.94, "Vzz_1e21_V_per_m2": 5.32, "asymmetry": 0.99, "contact_hyperfine_field_T": null}}}, "ground_state": {"method": "r²SCAN", "program": "dft", "energy_above_hull_meV_per_atom": 51, "magnetic_order": "ferromagnetic"}, "notes_on_the_results": {"notes": ["The parameters are for atoms at rest. Velocities are for the γ ray of 73 keV. The splitting has the sign of eQVzz, for the ground level's tabulated quadrupole moment Q of +751 mb (Stone, IAEA, INDC(NDS)-0833, 2021).", "At Ir the asymmetry is so near 1 that the quadrupole splitting and Vzz have no sign.", "At Ir the calculation gives a contact hyperfine field of −26.2 T, counted as positive along the crystal's net spin moment.", "By Löwdin's projections in the DFT code, Ir's d orbitals hold 7.90 electrons, and dxy + dx²−y² − (dxz + dyz)/2 − dz² is +0.04, with z along the axis of Vzz. These counts move charge from anions to cations, so they compare only between sites with like neighbours, and to about 0.03 electron. A positive imbalance makes Vzz more positive, but uneven p orbitals, which aren't counted, often outweigh it.", "The isomer shift is against Ir metal, from the density at the nucleus by a straight line that is fitted to the measured shifts of 7 sites. So few sites make the known error itself unsure, and five of them are complex ions, which we calculated in salts of our own choice."]}, "run_times": {"this_property": ["r²SCAN single point with electric field gradients (8 atoms, 3,840 k-points, spin-polarised): 3.1 min on 16 vCPUs (Intel Xeon).", "r²SCAN single point with electric field gradients on a coarser k-mesh as a check (8 atoms, 1,728 k-points, spin-polarised): 3.1 min on 16 vCPUs (Intel Xeon).", "r²SCAN single point (8 atoms, 960 k-points, spin-polarised): 86 s on 16 vCPUs (AMD EPYC).", "Together these used 2.0 vCPU-hours."]}}